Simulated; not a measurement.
{"formula": "BaSr3Pd", "space_group": "P-1", "property": "Bader charges", "method": {"name": "r²SCAN+rVV10, with Bader's analysis of the density", "program": "our DFT code", "known_error": "In our tests on over 100 crystals, our DFT code's and VASP's mean charges of an element differed by 0.01 e in the median, and by about 0.3 e at most, in perchlorates, where our DFT code's match a calculation with all the electrons."}, "notes": ["Sites are numbered by element in the order of the structure's list, and are given only where an element's atoms differ by 0.05 e or more.", "A Bader charge is not an oxidation state: in a salt it's usually smaller, and in an alloy it also counts how the atoms share the space.", "Our own script averages the atoms' charges, and gives any maximum of the density on a bond between two like atoms of a non-metal or metalloid to those atoms.", "Electrons between the atoms, as in an electride, count as an atom's unless the density has a maximum there."], "caution": "The crystal's structure or ground state is in some doubt; see the notes after the results.", "structure": {"cell": {"a": 7.464, "b": 8.43, "c": 8.537, "alpha": 117.69, "beta": 89.97, "gamma": 90.31}, "sites": [["Ba", "2i", 0.1685, 0.8704, 0.6381], ["Sr", "2i", 0.1815, 0.3651, 0.1251], ["Sr", "2i", 0.321, 0.8632, 0.125], ["Sr", "2i", 0.3331, 0.3768, 0.6423], ["Pd", "1a", 0, 0, 0], ["Pd", "1e", 0.5, 0.5, 0]], "relaxed_in": "r²SCAN+rVV10", "starting_structure": "a calculated one from the Alexandria database"}, "values": {"mean_charges_e": {"Ba": 0.61, "Sr": 0.62, "Pd": -2.47}, "charges_of_unlike_sites_e": {"Sr1": 0.91, "Sr2": 0.81, "Sr3": 0.14, "Pd1": -2.32, "Pd2": -2.63}, "mean_basin_volumes_Å3": {"Ba": 49.0, "Sr": 43.5, "Pd": 58.4}}, "ground_state": {"method": "r²SCAN+rVV10", "program": "our DFT code", "energy_above_hull_meV_per_atom": 13, "magnetic_order": "none"}, "notes_on_the_results": {"notes": ["The remaining notes are on the crystal's structure and ground state.", "Another structure of this formula, one from OQMD in space group I4mm, lies 7 meV per atom below the crystal."]}, "run_times": {"this_property": ["Our DFT code, r²SCAN+rVV10 single point with Bader charges (10 atoms, 216 k-points): 29 s on 16 vCPUs (Intel Xeon)."]}}